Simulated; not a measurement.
{"formula": "Ti0.75Hf0.25", "space_group": "P6_3/mmc", "property": "random alloy", "of": {"alloy": "Ti1-xHfx", "x": 0.25}, "method": {"name": "r²SCAN on a special quasirandom cell of 60 atoms, at 0 K and without the entropy of mixing", "program": "The DFT code, and icet 4.0 for the arrangement", "known_error": "In our tests on six alloys of two metals, the mixing energy missed the measured or fitted one by 17 meV per atom on average, and by 48 in Cu–Au."}, "notes": ["Neither end member was found to have moments, and the cell was calculated without spin.", "The distances are means over each shared site's 12 nearest atoms.", "The formation energy is relative to ω-Ti (lower in r²SCAN than its usual form) and hcp Hf."], "structure": {"cell": {"a": 3.01, "c": 4.741}, "sites": [[{"Ti": 0.75, "Hf": 0.25}, "2c", "1/3", "2/3", 0.25]], "relaxed_in": "r²SCAN", "starting_structure": "one between the relaxed Ti and Hf, both begun in the structure of Ti, which is a measured one from the Crystallography Open Database"}, "values": {"mixing_energy_meV_per_atom": 29.5, "interaction_parameter_eV_per_shared_site": 0.157, "formation_energy_eV_per_atom": 0.042, "density_g_per_cm3": 7.19, "volume_Å3_per_atom": 18.59, "volume_above_vegards_law_percent": 0.6, "mean_nearest_neighbour_distances_Å": {"Ti–Ti": 2.95, "Ti–Hf": 2.99, "Hf–Hf": 3.05}}, "ground_state": {"method": "r²SCAN", "program": "dft", "energy_above_hull_meV_per_atom": 55}, "notes_on_the_results": {"notes": ["Among measured and predicted phases the hull is of HfTi2 (P6/mmm) and Ti in its lowest form, and lies 26 meV per atom below the end members in this structure, from which the mixing energy is taken.", "The mixing energy takes the end members on the cell's own k-points, and would be 29.5 meV per atom with them on their usual meshes. In our tests on small cells of metals, the k-points left errors of up to 4 meV per atom in the mixing energy.", "The structure is the supercell's average, in Ti's symmetry, and the atoms lie up to 0.14 Å from its sites. A learned potential took the relaxation's first steps, and DFT finished it.", "Another structure of this formula, one from the Materials Project in space group P6_3/mmc, lies 11 meV per atom below the crystal. That structure has a formation energy of 0.031 eV per atom and 18.6 Å³ per atom, and is listed with 8 atoms in its primitive cell. On its own mesh of k-points, that structure's gap is zero in r²SCAN."]}, "run_times": {"this_property": ["r²SCAN single point, 8 runs (2 atoms): from 1 s (1,764 k-points, light settings) to 72 s (3,000 k-points) on 4 vCPUs, summing to 2.4 min.", "r²SCAN single point (60 atoms, 100 k-points): 32 min on 16 vCPUs (AMD EPYC).", "r²SCAN relaxation, 4 runs (2 atoms): from 9 s (3,179 k-points, 5 steps) to 51 s (5,733 k-points, 4 steps) on 4 vCPUs, summing to 2.4 min.", "r²SCAN relaxation (60 atoms, 48 k-points, 5 steps): 68 min on 16 vCPUs (AMD EPYC).", "r²SCAN single point with band energies, 2 runs (2 atoms): 3 s (1,521 k-points, bands at 424 k-points) and 8 s (1,152 k-points, bands at 356 k-points) on 4 vCPUs.", "The learned potential PET-MAD, first guess at the structure, which DFT may not use (2 atoms): 13 s on 4 vCPUs (AMD EPYC).", "The learned potential PET-MAD, relaxations of the shaken end members, with the choice of their supercell (60 atoms): 36 s on 4 vCPUs (AMD EPYC).", "icet and the learned potential PET-MAD, search for a special quasirandom structure, and its relaxation to start DFT from (60 atoms): 55 s on 4 vCPUs (AMD EPYC).", "Together these used 27 vCPU-hours.", "Its runs, timed or not, include those on its pure end members."]}}